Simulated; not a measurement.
{"conductor": "RhAl (CsCl type)", "boundary": "Σ19 (532)[-111] symmetric tilt boundary", "disorientation_deg": 46.8, "series": ["The resistance of grain boundaries in RhAl (CsCl type): symmetric tilt about [-111]", "The resistance of the Σ19 (532)[-111] symmetric tilt boundary in cubic conductors"], "method": "Landauer transmission at zero bias between two semi-infinite perfect crystals, from plane-wave PAW DFT in our DFT code, in r²SCAN, PBEsol and LAK (the meta-GGA of Lebeda, Aschebrock and Kümmel), all on one structure. The junction's potential comes from a slab of 222 atoms, with about 15 Å or more of each crystal, k-points that span 57 Å or more, Fermi–Dirac occupations at 300 K and no search for lower electronic states. Each crystal's potential comes from a bulk run of its own. The plane waves fade out smoothly around 450 eV in r²SCAN, 360 eV in PBEsol and 570 eV in LAK. The conductance per area, G, is averaged over the electrons' energies at 300 K, with the atoms at rest, and is summed over 766 inequivalent k-points in r²SCAN, which the program refined. With G₁ and G₂ the perfect crystals' ballistic conductances, the specific resistance is 1/G − (1/G₁ + 1/G₂)/2, a formula that takes the arriving electrons' directions to be randomised. 1 fΩ m² is 10⁻¹⁵ Ω m². In r²SCAN, PBEsol and LAK we left out the program's second self-consistent run, at 300 K and on refined k-points.", "structure_found_by": "The clean boundary is flat, ordered and at 0 K. 355 trials on interatomic potentials, ranked by the learned potential PET-MAD, proposed its forms, at the crystal's own composition. r²SCAN relaxed the best in a periodic bicrystal, whose boundaries are about 12 Å apart, and this is the lowest that ended soundly, or the simplest that ties with it. It was then set between two perfect crystals at r²SCAN's lattice, which were held at the offset of that bicrystal's grains, and r²SCAN relaxed the 24 Å between them again, in a slab with about 7 Å or more of each.", "tests": "On 15 ordered grain boundaries in 11 conductors, 25 Å of each crystal in the slab changed the resistance by at most 0.5%. Relaxing a region about 10 Å thicker around each of those boundaries changed its resistance by at most 2%. As a second code, SIESTA with TBtrans repeated 200 of our smaller ordered boundaries in PBEsol, on the same structures and by the same formula. Of those, 95 had a guest, and 183 were drawn at random. It gave no result on 2 more. Our DFT code's whole resistance differed from SIESTA's by a median 1.3%, and by at most 20%.", "lab_check": "We found no usable measurement of the resistance of a boundary or fault in such a compound. On elemental metals' clean boundaries this method missed its lab check, as in earlier studies, since real polycrystals resisted up to several times as much.", "doubts": ["Some of these results are doubtful; see the notes after them."], "results": {"r²SCAN": {"specific_resistance_fOhm_m2": 3.36, "conductance_per_fOhm_m2": 0.1752, "perfect_crystal's_ballistic_conductance_per_fOhm_m2": 0.426, "percent_of_channels_reflected": 58.9, "program's_estimate_of_the_k_sum's_error_in_the_conductance_percent": 0.7}, "PBEsol": {"specific_resistance_fOhm_m2": 3.23, "conductance_per_fOhm_m2": 0.1808, "perfect_crystal's_ballistic_conductance_per_fOhm_m2": 0.435, "percent_of_channels_reflected": 58.5, "program's_estimate_of_the_k_sum's_error_in_the_conductance_percent": 0.7}, "LAK": {"specific_resistance_fOhm_m2": 3.56, "conductance_per_fOhm_m2": 0.1669, "perfect_crystal's_ballistic_conductance_per_fOhm_m2": 0.412, "percent_of_channels_reflected": 59.5, "program's_estimate_of_the_k_sum's_error_in_the_conductance_percent": 0.7}}, "range_across_methods_as_percent_of_their_mean": 9.7, "resistivity_that_one_such_boundary_across_a_line_every_10_nm_would_add_uOhm_cm": {"r²SCAN": 33.6, "PBEsol": 32.3, "LAK": 35.6}, "copper_calculated_likewise": {"boundary": "Σ5 (210)[001] symmetric tilt boundary", "specific_resistance_fOhm_m2": {"r²SCAN": 0.142, "PBEsol": 0.14, "LAK": 0.146}, "this_boundary's_over_that": {"r²SCAN": 24, "PBEsol": 23, "LAK": 24}}, "the_boundary": {"about": "In r²SCAN, for the clean boundary in the periodic bicrystal. A bond joins unlike atoms within 3.22 Å. An atom is disturbed if its neighbours lie, as a root mean square, over a tenth of the shortest bond from their places in either grain.", "lattice_constants_A": [2.979, 2.979, 2.979], "energy_J_m2": 1.346, "excess_volume_A3_per_A2": 0.33, "repeat's_area_A2": 54.7, "the_boundary's_plane_is": "no mirror or glide plane", "disturbed_atoms_per_nm2": 32.9, "net_bonds_missing_per_nm2": 14.6, "shortest_distances_A": {"bicrystal": {"Al–Al": 2.63, "Al–Rh": 2.41, "Rh–Rh": 2.69}, "bulk": {"Al–Al": 2.98, "Al–Rh": 2.58, "Rh–Rh": 2.98}}}, "its_electrons": {"method": "r²SCAN", "percent_reflected_at_0.15_eV_below_the_Fermi_level_at_it_and_0.15_eV_above": [60, 59, 59], "least_and_most_Bader_charge_e": {"between_the_crystals": {"Al": [1.78, 2.17], "Rh": [-2.56, -1.9]}, "in_the_lower_crystal": {"Al": 2.15, "Rh": -2.15}}}, "structure": {"repeat_in_the_plane_A": [[5.159, 0.0, 0.0], [1.7197, 10.6007, 0.0]], "lower_crystal": {"fills_the_heights_below_A": 0.198, "vectors_A": [[5.159, 0.0, 0.0], [1.7197, 10.6007, 0.0], [0.0, -4.1845, 0.4832]], "atoms_A": [["Rh", 6.004, 7.563, 6.238], ["Al", 6.864, 7.842, 8.654]]}, "atoms_between_A": [["Al", 5.135, 4.776, 0.43], ["Rh", 2.553, 4.776, 0.449], ["Al", 5.139, 0.587, 0.913], ["Rh", 2.56, 0.586, 0.922], ["Al", 1.699, 7.009, 1.408], ["Rh", 4.278, 7.007, 1.407], ["Al", 1.693, 2.822, 1.878], ["Rh", 4.275, 2.824, 1.883], ["Al", 3.42, 9.233, 2.377], ["Rh", 6.0, 9.234, 2.372], ["Al", 3.414, 5.062, 2.857], ["Rh", 0.831, 5.06, 2.855], ["Al", 3.413, 0.862, 3.323], ["Rh", 0.837, 0.863, 3.323], ["Al", 5.137, 7.291, 3.838], ["Rh", 2.555, 7.29, 3.831], ["Al", 5.128, 3.103, 4.286], ["Rh", 2.552, 3.105, 4.277], ["Al", 1.703, 9.508, 4.81], ["Rh", 4.282, 9.511, 4.788], ["Al", 1.689, 5.351, 5.28], ["Rh", 4.266, 5.347, 5.272], ["Al", 1.684, 1.13, 5.722], ["Rh", 4.271, 1.131, 5.709], ["Rh", 5.984, 7.578, 6.263], ["Al", 3.416, 7.58, 6.286], ["Al", 3.388, 3.381, 6.668], ["Rh", 0.827, 3.388, 6.66], ["Rh", 2.567, 9.772, 7.216], ["Al", 5.147, 9.766, 7.28], ["Rh", 2.526, 5.659, 7.689], ["Al", 5.123, 5.662, 7.717], ["Rh", 2.542, 1.392, 8.062], ["Al", 5.092, 1.392, 8.073], ["Rh", 4.261, 7.849, 8.747], ["Al", 1.699, 7.857, 8.796], ["Rh", 4.233, 3.703, 8.979], ["Al", 1.655, 3.683, 9.041], ["Rh", 5.977, 10.033, 9.686], ["Al", 3.402, 10.018, 9.877], ["Rh", 5.964, 5.906, 10.177], ["Al", 3.396, 5.915, 10.214], ["Rh", 0.811, 1.702, 10.309], ["Al", 3.38, 1.668, 10.359], ["Rh", 2.522, 8.088, 11.288], ["Rh", 2.542, 3.834, 11.336], ["Al", 5.113, 3.846, 11.348], ["Al", 5.081, 8.125, 11.361], ["Al", 1.704, 1.651, 12.566], ["Rh", 4.263, 1.797, 12.599], ["Al", 1.678, 5.881, 12.707], ["Rh", 4.25, 5.839, 12.722], ["Al", 1.656, 9.955, 12.97], ["Rh", 4.24, 9.896, 13.272], ["Al", 5.141, 3.66, 13.969], ["Rh", 2.562, 3.625, 14.015], ["Al", 5.143, 7.762, 14.216], ["Rh", 2.553, 7.782, 14.253], ["Al", 3.381, 1.299, 14.822], ["Rh", 0.824, 1.34, 14.867], ["Al", 3.43, 5.609, 15.226], ["Rh", 5.997, 5.591, 15.27], ["Al", 3.434, 9.711, 15.668], ["Rh", 6.014, 9.715, 15.716], ["Al", 1.691, 3.314, 16.282], ["Rh", 4.286, 3.321, 16.327], ["Al", 1.727, 7.518, 16.663], ["Rh", 4.298, 7.511, 16.721], ["Rh", 2.572, 1.068, 17.231], ["Al", 5.142, 1.067, 17.215], ["Al", 5.156, 5.284, 17.674], ["Rh", 2.571, 5.285, 17.695], ["Al", 5.167, 9.45, 18.132], ["Rh", 2.58, 9.449, 18.158], ["Al", 3.431, 3.038, 18.673], ["Rh", 0.862, 3.036, 18.684], ["Al", 3.441, 7.227, 19.121], ["Rh", 6.023, 7.229, 19.13], ["Al", 1.719, 0.798, 19.62], ["Rh", 4.301, 0.8, 19.629], ["Al", 1.722, 4.998, 20.097], ["Rh", 4.302, 4.996, 20.105], ["Al", 1.725, 9.172, 20.572], ["Rh", 4.303, 9.175, 20.577], ["Al", 5.162, 2.76, 21.073], ["Rh", 2.584, 2.758, 21.078], ["Al", 5.165, 6.946, 21.542], ["Rh", 2.583, 6.946, 21.547], ["Al", 3.444, 0.522, 22.035], ["Rh", 0.866, 0.525, 22.033], ["Al", 3.444, 4.714, 22.516], ["Rh", 0.865, 4.713, 22.516], ["Al", 3.447, 8.895, 22.996], ["Rh", 6.026, 8.895, 22.995], ["Al", 1.727, 2.48, 23.489], ["Rh", 4.307, 2.478, 23.478], ["Al", 1.726, 6.664, 23.971], ["Rh", 4.302, 6.665, 23.954]], "upper_crystal": {"fills_the_heights_above_A": 24.203, "vectors_A": [[-5.159, 0.0, 0.0], [-1.7197, -10.6007, 0.0], [0.0, 4.1845, 0.4832]], "atoms_A": [["Rh", 0.874, 3.037, 18.647], ["Al", 0.014, 2.759, 21.063]]}}, "notes_on_the_results": {"doubts": ["In the transmission's longer slab r²SCAN leaves a force of 0.14 eV/Å on a relaxed atom."]}, "run_times": ["r²SCAN relaxation between two leads, in our DFT code (154 atoms): 178 s on 32 vCPUs (AMD EPYC).", "r²SCAN transmission in our DFT code (222 atoms): 7,138 s on 32 vCPUs (AMD EPYC 9755).", "PBEsol transmission in our DFT code (222 atoms): 2,836 s on 32 vCPUs (AMD EPYC).", "LAK transmission in our DFT code, in which at least one calculation stopped for want of memory: 642 s on 32 vCPUs (AMD EPYC).", "LAK transmission in our DFT code (222 atoms): 411 s on one H100."]}